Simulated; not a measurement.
{"formula": "CaCuAl", "space_group": "Pnma", "property": "orbital make-up of the electronic states", "method": {"name": "r²SCAN, with Löwdin's projections of the states", "program": "our DFT code", "known_error": "In our tests on 61 crystals, our DFT code and VASP agreed within 0.05 eV on a centre and 1 point on a share nine times in ten, but another choice of orbitals often changes a share by 10 to 60% of itself, and typically moves a centre by 0.1 eV, or by 0.3 for an early metal's d and 0.7 for a metal's p."}, "notes": ["Our DFT code projects the states on free atoms' orbitals, made orthogonal by Löwdin's method, and our own script averages over energy, so counts and shares are approximate.", "A shell's centre is the mean energy of the middle 80% of its filled states, over all its element's atoms, and its marks are the means around their 10% and 90% points. Its count includes its share of the bonds, so a formally empty shell has one too.", "Energies are from the Fermi level, and states are counted down to −12 eV, or −17 for Al 3p. A shell may have gaps between its marks, so its centre is a mean and needn't be a level. Weight in a distant band can pull a mark far out, and the centre too.", "Densities of states are of both spins, and are converged to about 5%, except beside narrow peaks and in dips. Those at the Fermi level are averaged over about 0.1 eV, so beside a steep edge they take in its tail.", "The rest of the states lies in shells that aren't named, such as most elements' outer s, or in no orbital, as between the atoms. Most metals' empty p shells aren't projected on, so their neighbours' counts and shares take in part of that weight.", "The empty d shell of Ca is projected on for the shares, and not for the counts.", "The d shell of Ca is wide enough to take in part of the neighbours' states, so its weight at the Fermi level can be too high."], "values": {"filled_shells": {"Cu 3d": {"electrons_per_atom": 9.8, "centre_eV": -3.34, "lower_mark_eV": -3.8, "upper_mark_eV": -2.9}, "Al 3p": {"electrons_per_atom": 2.9, "centre_eV": -2.33, "lower_mark_eV": -5.3, "upper_mark_eV": -0.4}}, "states_at_the_fermi_level_per_eV_per_atom": 0.3, "mean_states_per_eV_per_atom_in_ranges_from_the_fermi_level": {"−1.5 to 0 eV": 0.45, "−0.3 to 0 eV": 0.35, "0 to 0.3 eV": 0.34, "0 to 1.5 eV": 0.46}, "shares_at_the_fermi_level_percent": {"Al 3p": 45, "Ca 3d": 28, "Cu 3d": 6, "the rest": 21}, "states_at_the_fermi_level_per_eV_per_atom_of_its_element": {"Ca 3d": 0.25, "Cu 3d": 0.054, "Al 3p": 0.41}}, "structure": {"cell": {"a": 7.024, "b": 4.332, "c": 7.774}, "sites": [["Ca", "4c", 0.0286, 0.25, 0.1732], ["Cu", "4c", 0.2888, 0.25, 0.8704], ["Al", "4c", 0.1361, 0.25, 0.5566]], "relaxed_in": "r²SCAN", "starting_structure": "a calculated one from the Alexandria database"}, "ground_state": {"method": "r²SCAN", "program": "our DFT code", "energy_above_hull_meV_per_atom": 5, "magnetic_order": "none"}, "notes_on_the_results": {"notes": ["Within 1.5 eV of the Fermi level the density of states, per eV and atom and averaged over about 0.1 eV, is highest (0.56) at +0.75 eV. Within 1.5 eV of the Fermi level it is lowest (0.30) at the Fermi level."]}, "run_times": {"this_property": ["Our DFT code, r²SCAN single point with density of states, 2 runs (12 atoms, 200 k-points, 1,350-point k-mesh for the density of states): 27 to 29 s each on 16 vCPUs (AMD EPYC).", "Of these, the runs added for the analysis of the shells (methods run: r²SCAN) used 7.7 vCPU-minutes.", "Of these, the runs added for the analysis of the Fermi level (methods run: r²SCAN) used 7.2 vCPU-minutes.", "A calculation may also rest on runs that weren't added for it."]}}